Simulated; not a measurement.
{"formula": "BaSr3Pd", "space_group": "Pmn2_1", "property": "plasma frequency and Fermi velocity", "method": {"name": "r²SCAN+rVV10", "program": "The DFT code and BoltzTraP2 26.3.1", "known_error": "In our tests on 28 metals, its plasma frequencies missed the measured ones by 13% in the median and were mostly too high, most of all in the magnets Fe and FeSn, at 1.7 and 2.6 times the measured."}, "notes": ["BoltzTraP2 interpolated the bands from 546 irreducible k-points. The sums over the Fermi surface are at 300 K, without spin–orbit coupling. The plasma frequency is Drude's, unscreened. All electrons are taken to have one mean free path λ, which isn't calculated. Correlations that make electrons heavier are left out.", "These are the figures of the magnetic order that is given, and can change much with that order."], "caution": "The crystal's structure or ground state is in some doubt; see the notes after the results.", "values": {"plasma_frequency_eV": 1.7, "rms_fermi_velocity_1e5_m_per_s": 2.87, "resistivity_times_mean_free_path_1e-16_ohm_m2": 53.1, "lowest_plasma_frequency_eV": 1.47, "highest_plasma_frequency_eV": 2.06, "resistivity_times_mean_free_path_along_best_axis_1e-16_ohm_m2": 36.9, "resistivity_times_mean_free_path_along_worst_axis_1e-16_ohm_m2": 70.4, "spin_polarisation_of_current_percent": -29}, "structure": {"cell": {"a": 8.619, "b": 7.529, "c": 7.219}, "sites": [["Ba", "2a", 0, 0.167, 0], ["Sr", "2a", 0, 0.8229, 0.4869], ["Sr", "4b", 0.2489, 0.3405, 0.4915], ["Pd", "2a", 0, 0.5023, 0.2411]], "relaxed_in": "r²SCAN+rVV10", "starting_structure": "a calculated one from the Alexandria database"}, "ground_state": {"method": "r²SCAN+rVV10", "program": "dft", "energy_above_hull_meV_per_atom": 6, "magnetic_order": "ferromagnetic", "kind_of_order_is_decided_in_this_method": false}, "notes_on_the_results": {"notes": ["The plasma frequency is 2.06 eV along c, 1.50 along a and 1.47 along b, with a root mean square of 1.70.", "The resistivity times λ is 36.9 × 10⁻¹⁶ Ω m² along c, 65.5 along b and 70.4 along a, with a harmonic mean of 53.1.", "The mean plasma frequency is 1.01 eV for the majority spin and 1.37 eV for the minority spin, which add in squares. In these sums the two spins have 0.28 and 0.35 states per eV and atom, with root-mean-square velocities of 2.55 and 3.11 × 10⁵ m/s. With one relaxation time, the current's spin polarisation is 29%, in favour of the minority spin.", "The remaining notes are on the crystal's structure and ground state.", "The magnetic order is undecided, since no order with opposed spins was tried. DFT often gives a metal weak moments that the real one lacks, so this one's may not be real."]}, "run_times": {"this_property": ["r²SCAN+rVV10 single point with band energies, 7 runs (10 atoms, 200 k-points, spin-polarised): from 63 s (bands at 39 k-points) to 2.0 min (bands at 220 k-points) on 16 vCPUs, summing to 12 min.", "BoltzTraP2, band interpolation and Boltzmann transport, 4 runs (10 atoms): from 2 s (16 bands, 39 irreducible k-points) to 4 s (16 bands, 546 irreducible k-points) on 4 vCPUs (AMD EPYC), summing to 12 s.", "Together these used 3.1 vCPU-hours."]}}